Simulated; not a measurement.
{"formula": "AgAsF6", "space_group": "R-3", "property": "Seebeck coefficient against doping and temperature", "of": {"carriers": "holes"}, "method": {"name": "Boltzmann equation at a constant relaxation time, on r²SCAN's bands with spin–orbit coupling", "program": "The DFT code and BoltzTraP2 26.3.1", "known_error": "In our only tests with gaps over 1 eV in r²SCAN, on three oxides and TiCoSb, whose gaps reach 2.2 eV, it fell short of all 14 measured coefficients, typically by a third."}, "notes": ["BoltzTraP2 interpolated the bands from 91 k-points that symmetry leaves distinct, and misses further points near the edges by about 1 meV.", "Each mass is that of one parabolic band with as many holes and the same conductivity or Seebeck coefficient.", "The values without an axis are for grains of all orientations side by side.", "While one sign of carrier conducts, the coefficient depends on how the relaxation time changes with energy, and not on its length. The second set of values has scattering in proportion to the density of states, which in doped crystals missed measurements by more, nearly always falling short, and sometimes had the wrong sign.", "Doping only moves the Fermi level in the static crystal's bands, which is crude at 10²¹ per cm³. Phonon drag and polarons are left out, and whether the crystal can be so doped or so heated isn't calculated.", "The remaining notes are on the crystal's structure and ground state.", "r²SCAN puts Cu's and Ag's filled d levels too high, so such a compound's gap is typically 1 to 2 eV too narrow, and can close."], "caution": "Some of these results are doubtful; see the notes after them.", "structure": {"cell": {"a": 5.17, "c": 14.512}, "sites": [["Ag", "3a", 0, 0, 0], ["As", "3b", 0, 0, 0.5], ["F", "18f", 0.0377, 0.292, 0.4306]], "relaxed_in": "r²SCAN", "starting_structure": "a calculated one from the Alexandria database"}, "values": {"net_doping_per_cm3": [1e+18, 1e+19, 1e+20, 1e+21], "seebeck_coefficient_microvolt_per_K": {"300 K": [890, 692, 493, 293], "600 K": [901, 703, 504, 304], "900 K": [904, 706, 507, 306]}, "seebeck_coefficient_with_scattering_by_density_of_states_microvolt_per_K": {"300 K": [895, 696, 498, 299], "600 K": [908, 710, 511, 311], "900 K": [910, 711, 513, 312]}, "seebeck_coefficient_by_axis_microvolt_per_K": {"a": {"300 K": [893, 695, 496, 296], "600 K": [905, 707, 508, 308], "900 K": [907, 709, 510, 310]}, "c": {"300 K": [888, 689, 491, 290], "600 K": [899, 700, 502, 301], "900 K": [902, 703, 504, 304]}}, "conductivity_over_relaxation_time_1e18_per_ohm_m_s": {"300 K": [0.00067, 0.0067, 0.067, 0.65], "600 K": [0.00038, 0.0038, 0.038, 0.37], "900 K": [0.00027, 0.0027, 0.027, 0.26]}, "conductivity_over_relaxation_time_by_axis_1e18_per_ohm_m_s": {"a": {"300 K": [0.00041, 0.0041, 0.04, 0.39], "600 K": [0.00024, 0.0024, 0.024, 0.23], "900 K": [0.00017, 0.0017, 0.017, 0.16]}, "c": {"300 K": [0.0012, 0.012, 0.12, 1.2], "600 K": [0.00067, 0.0067, 0.067, 0.65], "900 K": [0.00046, 0.0046, 0.046, 0.45]}}, "fermi_level_below_the_valence_band_top_eV": {"300 K": [-0.23, -0.17, -0.11, -0.05], "600 K": [-0.5, -0.38, -0.26, -0.14], "900 K": [-0.77, -0.59, -0.41, -0.23]}, "conductivity_mass_in_electron_masses": {"300 K": [42, 42, 42, 43], "600 K": [73, 73, 74, 75], "900 K": [110, 110, 110, 110]}, "seebeck_mass_in_electron_masses": {"300 K": [22, 22, 21, 21], "600 K": [12, 12, 12, 11], "900 K": [8.0, 8.0, 8.0, 7.7]}, "highest_power_factor_over_relaxation_time_1e10_W_per_m_K2_s": {"300 K": 5.6, "600 K": 3.5, "900 K": 2.4}, "doping_at_that_power_factor_per_cm3": {"300 K": 1e+21, "600 K": 1e+21, "900 K": 1e+21}, "seebeck_coefficient_at_that_power_factor_microvolt_per_K": {"300 K": 293, "600 K": 304, "900 K": 306}, "gap_of_these_bands_eV": 2.8}, "ground_state": {"method": "r²SCAN", "program": "dft", "energy_above_hull_meV_per_atom": 0, "magnetic_order": "none"}, "notes_on_the_results": {"notes": ["The holes are so heavy that they may hop rather than move in bands, which the calculation assumes.", "The bands have a gap of 2.80 eV, against a gap of 2.90 eV without spin–orbit coupling.", "Within 0.3 eV of their top, the valence bands have maxima at Γ (one valley, shared by 2 bands).", "The highest power factor is sought among the dopings of 10¹⁷ to 10²¹ per cm³ that give the coefficient the carriers' own sign, and leave the Fermi level within 0.5 eV of the gap. At 300, 600 and 900 K it is still rising at one of those limits."]}, "run_times": {"this_property": ["r²SCAN+SOC single point with band energies, 2 runs (8 atoms, 98 k-points): 7 s (bands at 60 k-points) and 9 s (bands at 56 k-points) on 16 vCPUs (AMD EPYC).", "r²SCAN+SOC single point with band energies (8 atoms, 98 k-points, bands at 3 k-points): 12 s on 4 vCPUs (Intel Xeon).", "BoltzTraP2, band interpolation and Boltzmann transport (8 atoms, 6 bands, 91 irreducible k-points): 7 s on 4 vCPUs (Intel Xeon).", "BoltzTraP2, band interpolation and search for valleys (8 atoms, 6 bands, 91 irreducible k-points): 3 s on 4 vCPUs (Intel Xeon).", "Together these used 5.7 vCPU-minutes."]}}